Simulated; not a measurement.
{"material": "amorphous SiO₂/largely crystalline HfO₂ with an oxide layer of 75% Eu and 25% Rb", "family": "dipole layers between amorphous silica and largely crystalline hafnia", "design": {"dopant": "Rb", "codopant": "Eu", "share": 75}, "added_cations_1e14_per_cm2": {"Eu": 5.44, "Rb": 1.81}, "method": "Learned potentials made this structure. NEP89 quenched the two films, and PET-MAD relaxed them, and then, with every mass set to 25 u, melted the middle of the stack at 5000 K, held it at 3200 K for 4.5 ps, cooled it to 1400 K in 9 ps and then to 100 K, and relaxed it. r²SCAN in VASP at 420 eV (PAW, Γ point, dipole correction) then relaxed it for up to 12 steps, towards 0.12 eV/Å. Atoms tagged 0 stayed where the potentials put them, and those tagged 2 moved as one body. A threshold shift is the vacuum step of a blank, which is the same stack with a layer of HfO₂, less this stack's. The learned potential is poor for open 4f shells, so it melted Y in place of Eu, and only the DFT relaxation tells the two apart. There Eu is trivalent, with its 4f electrons held in the core, so their levels are left out of the gap. Our DFT code has no PAW file of Eu, Gd or Yb with 4f in the core, so VASP calculated these cells. The undoped ones are our DFT code's.", "check_against_measurements": "This method missed its check: for six elements, differences between mean shifts were 0.32 V off, where 0.25 was allowed and predicting no change gives 0.44. That supports a large change's direction, and not its size. The other quantities are unchecked. No measured shift was compared for Eu. No measured shift was compared for Rb.", "limits": "There is no silicon channel, gate metal or fixed charge, and the layer was put at the interface by hand. The potentials have no explicit long-range electrostatics. PET-MAD's energies favour large dipoles more than r²SCAN's do, so it probably exaggerates differences between layers. The slab's free faces can set its gap. The melt's height is fixed by an assumed volume for each oxide, which the added thickness mostly repeats.", "note": "This is one small glass. Its step scatters from glass to glass by 0.6 to 1.2 V, depending on the layer, so only the mean of many is a prediction. A state's shares are of its weight inside VASP's PAW spheres, and another division would give other shares.", "zero_of_the_shifts": "The blank only adds HfO₂ to HfO₂, which should shift nothing, yet its vacuum step lies 0.26 ± 0.05 V from that of the stack with no layer, for an unknown cause. So the zero of these shifts is unsure by about that much, and those from the blank were mostly more negative than the measured ones.", "threshold_shift_of_all_cells_V": {"mean": -0.809, "standard_error": 0.083, "cells": 127, "mean_from_the_stack_with_no_layer": -0.547}, "r2SCAN": {"vacuum_step_hafnia_less_silica_eV": -1.419, "slab_gap_eV": 4.046, "highest_filled_state_shares": {"O": 0.88, "Si": 0.0, "Hf": 0.04, "Eu": 0.08, "Rb": 0.0}, "lowest_empty_state_shares": {"O": 0.14, "Si": 0.0, "Hf": 0.76, "Eu": 0.09, "Rb": 0.0}, "threshold_shift_V": 0.671, "largest_force_left_eV_per_angstrom": 0.089, "dopants": {"Eu": {"effective_coordination_number": 5.1, "oxygen_bond_angstrom": 2.281, "share_of_its_oxygens_on_Si": 0.25, "share_of_its_oxygens_on_Hf": 0.75}, "Rb": {"effective_coordination_number": 7.56, "oxygen_bond_angstrom": 3.043, "share_of_its_oxygens_on_Si": 0.76, "share_of_its_oxygens_on_Hf": 0.24}}, "Si_O_Si_bridges": 45, "oxygens_on_one_Si": 6, "O_O_bonds": 0}, "structure_from_the_learned_potentials": {"cell_angstrom": [10.5, 10.5, 29.0], "elements": "O Si Si O Si Si O O O O O O O O Si Si O Si O O Si O Si O O O O O O O O O Si Si Si Si O Si O O O O O O O O O Si Si Si O O Si O Si Si Si O O Si O Si O O O O O O O O Si O O O O Hf O Hf Hf O O Hf O O Hf O O O O O O O O O Hf O O O O Hf Hf O Hf Hf Hf O O Hf O Hf O O Hf Hf Hf O Hf O Hf Hf O Hf O O O O O O O O O O O O Hf O O Hf O O Hf Hf O O O Eu Eu Rb O Rb O Eu O O O Eu Eu O O Eu O O", "tags": "001111010100100111101010100001111000001110011111100001000101111000001001212112212111211222221112121212211222212222211212111111122121111222211212111111111111111111", "positions_angstrom": [[3.792, 8.636, 7.504], [7.759, 6.128, 5.771], [9.839, 1.155, 9.311], [5.714, 9.427, 12.101], [0.178, 8.668, 8.871], [1.587, 8.707, 11.747], [2.529, 9.743, 5.575], [4.14, 5.293, 9.731], [0.84, 8.974, 7.378], [9.719, 7.341, 8.833], [9.82, 1.981, 7.907], [0.315, 0.647, 5.887], [1.132, 8.388, 10.179], [5.934, 2.507, 5.481], [5.158, 8.145, 8.245], [5.845, 0.554, 11.89], [8.205, 3.399, 11.666], [3.155, 1.422, 8.82], [4.761, 1.256, 12.818], [5.305, 6.587, 7.863], [10.407, 0.152, 13.567], [7.894, 6.068, 7.382], [4.952, 5.431, 11.18], [7.062, 10.428, 5.435], [6.633, 3.131, 9.452], [6.581, 5.103, 5.323], [7.075, 1.338, 7.633], [5.059, 8.904, 5.198], [7.426, 7.683, 5.362], [5.038, 8.485, 9.782], [3.185, 9.009, 11.696], [5.906, 0.809, 10.279], [7.524, 4.139, 10.376], [0.003, 4.905, 5.91], [1.467, 10.311, 6.66], [2.9, 5.617, 5.704], [6.392, 8.9, 7.503], [5.436, 4.038, 5.788], [4.403, 4.38, 12.199], [4.733, 6.921, 11.817], [8.568, 1.321, 10.291], [0.161, 3.307, 5.757], [8.515, 2.015, 5.584], [6.546, 5.32, 10.857], [1.42, 7.515, 12.805], [0.471, 1.811, 10.233], [2.674, 2.882, 9.421], [8.526, 1.802, 11.86], [6.104, 1.671, 8.916], [7.073, 1.446, 6.014], [10.377, 5.223, 7.509], [4.625, 1.343, 8.212], [3.629, 8.592, 5.868], [8.76, 4.894, 9.586], [6.535, 8.962, 5.864], [9.963, 1.967, 6.287], [4.356, 5.309, 8.128], [2.037, 2.693, 12.142], [9.2, 5.596, 5.189], [1.988, 2.034, 10.728], [2.85, 0.687, 10.266], [4.653, 8.461, 11.353], [9.893, 10.054, 9.114], [1.372, 5.433, 5.236], [4.016, 4.548, 5.117], [2.956, 5.472, 7.33], [5.168, 4.098, 7.404], [2.117, 0.875, 7.734], [9.784, 1.511, 12.837], [3.246, 7.139, 5.296], [9.157, 5.873, 8.362], [7.284, 1.006, 12.511], [4.292, 7.438, 23.883], [0.756, 7.94, 16.587], [0.795, 10.252, 23.838], [6.029, 10.174, 19.773], [4.258, 9.143, 20.226], [0.794, 3.632, 22.348], [4.295, 8.884, 22.361], [7.767, 6.284, 19.872], [6.046, 5.047, 21.866], [2.356, 5.067, 19.608], [6.237, 3.646, 18.112], [3.622, 9.133, 15.887], [4.293, 3.632, 22.35], [9.202, 4.32, 17.936], [3.462, 4.232, 17.956], [6.046, 10.297, 21.876], [0.793, 4.998, 23.823], [7.792, 10.252, 23.838], [7.796, 4.999, 23.823], [2.544, 5.046, 21.867], [7.881, 3.773, 20.21], [8.856, 9.341, 17.947], [2.743, 0.037, 19.786], [7.791, 2.194, 23.879], [4.644, 1.433, 16.818], [7.791, 7.439, 23.882], [9.903, 1.288, 18.44], [6.043, 6.294, 23.453], [7.628, 7.597, 18.308], [4.292, 2.192, 23.881], [0.794, 8.886, 22.363], [2.59, 4.578, 16.157], [8.248, 2.577, 18.216], [2.544, 2.518, 22.066], [9.544, 7.771, 22.071], [7.794, 8.885, 22.362], [9.542, 10.298, 21.881], [6.222, 4.954, 19.774], [6.043, 7.771, 22.07], [2.543, 10.298, 21.879], [9.543, 6.293, 23.453], [9.542, 1.051, 23.462], [2.543, 6.294, 23.453], [0.73, 9.414, 20.01], [9.675, 5.265, 19.742], [0.794, 2.194, 23.878], [9.294, 10.345, 19.647], [6.043, 1.047, 23.46], [9.642, 6.966, 18.452], [1.098, 7.772, 18.626], [0.834, 6.456, 20.191], [5.978, 9.018, 18.053], [0.775, 3.891, 20.212], [2.492, 1.543, 18.5], [8.114, 1.756, 16.474], [9.543, 2.519, 22.068], [4.298, 10.25, 23.835], [3.841, 6.57, 16.283], [4.295, 4.998, 23.823], [2.554, 9.388, 18.158], [7.521, 1.035, 19.478], [4.595, 1.126, 19.868], [4.144, 8.066, 17.627], [9.544, 5.046, 21.866], [6.042, 2.519, 22.067], [7.792, 3.633, 22.349], [2.544, 7.772, 22.071], [4.326, 4.057, 20.227], [4.383, 2.502, 18.394], [2.544, 1.049, 23.461], [7.721, 9.016, 20.236], [0.794, 7.438, 23.882], [4.396, 4.333, 15.163], [3.676, 2.93, 13.542], [9.537, 0.157, 16.319], [1.281, 5.266, 10.942], [2.317, 2.744, 15.521], [6.257, 10.333, 15.07], [0.752, 9.979, 12.336], [2.663, 0.657, 16.375], [2.971, 6.981, 18.926], [0.896, 0.379, 14.896], [1.22, 5.366, 17.803], [2.165, 7.658, 14.9], [5.759, 5.298, 16.472], [9.191, 9.884, 14.31], [1.247, 5.638, 15.101], [10.018, 5.962, 16.496], [5.681, 6.437, 18.396], [7.683, 6.586, 16.546]]}, "structure_after_r2SCAN": {"cell_angstrom": [10.5, 10.5, 29.0], "elements": "O Si Si O Si Si O O O O O O O O Si Si O Si O O Si O Si O O O O O O O O O Si Si Si Si O Si O O O O O O O O O Si Si Si O O Si O Si Si Si O O Si O Si O O O O O O O O Si O O O O Hf O Hf Hf O O Hf O O Hf O O O O O O O O O Hf O O O O Hf Hf O Hf Hf Hf O O Hf O Hf O O Hf Hf Hf O Hf O Hf Hf O Hf O O O O O O O O O O O O Hf O O Hf O O Hf Hf O O O Eu Eu Rb O Rb O Eu O O O Eu Eu O O Eu O O", "tags": "001111010100100111101010100001111000001110011111100001000101111000001001212112212111211222221112121212211222212222211212111111122121111222211212111111111111111111", "positions_angstrom": [[3.792, 8.636, 7.504], [7.759, 6.128, 5.771], [9.814, 1.154, 9.301], [5.807, 9.32, 12.073], [0.166, 8.671, 8.84], [1.627, 8.755, 11.6], [2.529, 9.743, 5.575], [4.12, 5.294, 9.727], [0.84, 8.974, 7.378], [9.714, 7.336, 8.858], [9.82, 1.981, 7.907], [0.315, 0.647, 5.887], [1.238, 8.41, 10.038], [5.934, 2.507, 5.481], [5.158, 8.145, 8.245], [5.859, 0.458, 11.854], [8.143, 3.433, 11.662], [3.151, 1.464, 8.79], [4.711, 1.054, 12.775], [5.305, 6.587, 7.863], [10.419, 0.13, 13.336], [7.894, 6.068, 7.382], [4.995, 5.396, 11.129], [7.062, 10.428, 5.435], [6.59, 3.122, 9.471], [6.581, 5.103, 5.323], [7.075, 1.338, 7.633], [5.059, 8.904, 5.198], [7.426, 7.683, 5.362], [5.058, 8.423, 9.79], [3.238, 9.013, 11.667], [5.917, 0.734, 10.248], [7.507, 4.157, 10.338], [0.003, 4.905, 5.91], [1.467, 10.311, 6.66], [2.9, 5.617, 5.704], [6.392, 8.9, 7.503], [5.436, 4.038, 5.788], [4.65, 4.205, 12.08], [4.697, 6.85, 11.838], [8.528, 1.357, 10.255], [0.161, 3.307, 5.757], [8.515, 2.015, 5.584], [6.581, 5.42, 10.726], [1.357, 7.561, 12.622], [0.434, 1.84, 10.206], [2.617, 2.944, 9.289], [8.483, 1.835, 11.823], [6.105, 1.65, 8.919], [7.073, 1.446, 6.014], [10.377, 5.223, 7.509], [4.625, 1.343, 8.212], [3.629, 8.592, 5.868], [8.78, 4.85, 9.556], [6.535, 8.962, 5.864], [9.963, 1.967, 6.287], [4.356, 5.309, 8.128], [1.995, 2.908, 11.998], [9.2, 5.596, 5.189], [1.945, 2.154, 10.63], [2.854, 0.805, 10.274], [4.688, 8.395, 11.355], [9.87, 10.049, 9.119], [1.372, 5.433, 5.236], [4.016, 4.548, 5.117], [2.956, 5.472, 7.33], [5.168, 4.098, 7.404], [2.117, 0.875, 7.734], [9.776, 1.548, 12.748], [3.246, 7.139, 5.296], [9.157, 5.873, 8.362], [7.255, 1.02, 12.48], [4.279, 7.338, 23.61], [0.741, 7.908, 16.374], [0.781, 10.152, 23.565], [6.037, 10.107, 19.526], [4.268, 9.04, 19.946], [0.781, 3.532, 22.075], [4.281, 8.784, 22.088], [7.775, 6.176, 19.634], [6.033, 4.947, 21.594], [2.334, 4.995, 19.376], [6.221, 3.568, 17.9], [3.722, 9.067, 15.756], [4.28, 3.531, 22.077], [9.17, 4.239, 17.686], [3.432, 4.169, 17.745], [6.033, 10.197, 21.604], [0.78, 4.898, 23.55], [7.778, 10.152, 23.564], [7.783, 4.899, 23.55], [2.531, 4.946, 21.594], [7.869, 3.674, 19.956], [8.875, 9.254, 17.746], [2.75, -0.059, 19.552], [7.778, 2.094, 23.606], [4.628, 1.456, 16.57], [7.778, 7.339, 23.609], [9.893, 1.232, 18.254], [6.03, 6.194, 23.18], [7.636, 7.537, 18.121], [4.278, 2.092, 23.608], [0.781, 8.786, 22.09], [2.528, 4.529, 15.969], [8.243, 2.496, 18.012], [2.531, 2.417, 21.793], [9.531, 7.671, 21.798], [7.78, 8.785, 22.089], [9.529, 10.198, 21.608], [6.223, 4.877, 19.534], [6.03, 7.671, 21.797], [2.53, 10.198, 21.606], [9.53, 6.192, 23.18], [9.529, 0.95, 23.189], [2.53, 6.194, 23.18], [0.716, 9.313, 19.783], [9.67, 5.181, 19.481], [0.78, 2.094, 23.605], [9.291, 10.269, 19.421], [6.03, 0.946, 23.187], [9.624, 6.885, 18.223], [1.074, 7.68, 18.399], [0.807, 6.364, 19.955], [6.004, 8.963, 17.823], [0.759, 3.805, 19.95], [2.497, 1.478, 18.318], [8.072, 1.676, 16.277], [9.529, 2.419, 21.795], [4.284, 10.15, 23.562], [3.815, 6.519, 16.148], [4.281, 4.898, 23.55], [2.532, 9.293, 17.952], [7.522, 0.944, 19.245], [4.601, 1.022, 19.601], [4.162, 7.988, 17.492], [9.531, 4.946, 21.593], [6.028, 2.418, 21.794], [7.779, 3.533, 22.076], [2.531, 7.672, 21.798], [4.326, 3.95, 19.981], [4.357, 2.454, 18.188], [2.53, 0.949, 23.188], [7.714, 8.925, 19.988], [0.78, 7.338, 23.609], [4.297, 4.319, 14.962], [3.659, 2.827, 13.423], [9.526, 0.065, 16.079], [1.156, 5.363, 10.861], [2.229, 2.704, 15.361], [6.245, 10.205, 14.991], [0.774, 10.058, 12.072], [2.646, 0.573, 16.194], [2.94, 6.89, 18.725], [0.928, 0.289, 14.642], [1.184, 5.322, 17.579], [2.214, 7.641, 14.701], [5.755, 5.235, 16.245], [9.205, 9.808, 14.013], [1.272, 5.6, 14.848], [9.956, 5.903, 16.196], [5.667, 6.392, 18.221], [7.656, 6.598, 16.337]]}, "run_times": ["melt and quench of 2 cells with the learned potential PET-MAD, 64 runs (162 atoms): 2,958 to 5,435 s each on 4 vCPUs (AMD EPYC, Intel Xeon).", "r²SCAN relaxation in VASP, 127 runs (162 atoms): 1,085 to 6,194 s each on 16 vCPUs (AMD EPYC, Intel Xeon).", "HSE06 single point in VASP, 4 runs (162 atoms): 1,265 to 1,934 s each on 16 vCPUs (AMD EPYC, Intel Xeon)."]}